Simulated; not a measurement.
{"formula": "SnTe2", "space_group": "Ibam", "property": "refractive index and optical absorption", "method": {"name": "r²SCAN+rVV10 by independent particles, moved to HSE06's gap, without excitons, local fields, phonons or spin–orbit coupling", "program": "dft", "known_error": "In our tests on 54 crystals with direct gaps over 1.2 eV, it missed the refractive index measured below the gap by 3% on average, while Abbe numbers were about a quarter too high, and absorption near the edge was often only half the measured."}, "notes": ["Coordinates of k are in the reciprocal axes of the conventional cell.", "The remaining notes are on the crystal's structure and ground state.", "With spin–orbit coupling a gap in r²SCAN+rVV10 is usually too narrow, so it needn't be nearer the real one than the gap without."], "caution": "Some of these results are doubtful; see the notes after them.", "structure": {"cell": {"a": 6.916, "b": 9.715, "c": 7.017}, "sites": [["Sn", "4a", 0, 0, 0.25], ["Te", "8j", 0.2634, 0.3559, 0]], "relaxed_in": "r²SCAN+rVV10", "starting_structure": "a calculated one from the Open Quantum Materials Database"}, "values": {"refractive_index_at_long_wavelengths": 3.03, "electronic_permittivity": 9.15, "refractive_index_at_589_nm": 3.65, "refractive_index_at_589_nm_by_polarisation": {"along a": 3.55, "along b": 3.59, "along c": 3.86}, "birefringence_at_long_wavelengths": 0.363, "birefringence_at_589_nm": 0.311, "abbe_number": null, "onset_of_direct_absorption_at_1_per_μm_eV": 1.5, "onset_above_band_gap_eV": 0.94, "onset_of_direct_absorption_at_10_per_μm_eV": 1.92, "direct_absorption_at_589_nm_per_μm": 19, "efficiency_of_an_ideal_solar_cell_0.5_μm_thick_by_direct_absorption_percent": 8.5}, "ground_state": {"method": "r²SCAN+rVV10", "program": "dft", "energy_above_hull_meV_per_atom": 101, "magnetic_order": "none"}, "notes_on_the_results": {"notes": ["Every transition is moved up by 0.49 eV, which makes the least direct gap 0.90 eV, as in HSE06. The band gap in HSE06 is 0.56 eV, and without phonons nothing is absorbed between the two.", "The transition across r²SCAN+rVV10's least direct gap, at the zone-boundary point k = (0, 1, 0), is weak: its Kane energy 2|p|²/m is 0.01 eV, as a mean over polarisations (0.00 along a, 0.00 along b and 0.03 along c). The first transition at that point whose mean Kane energy is 1 eV or more lies 1.67 eV higher.", "Direct absorption that is under 1 per μm, but can still matter in a thick piece, begins at the least direct gap of 0.90 eV.", "Some polarisation reaches 1 per μm at 1.34 eV, and at 1.51 eV all of them do, a spread of 0.17 eV. By axis, it is first reached at 1.51 eV along a, 1.34 eV along b and 1.50 eV along c.", "Up to 8 eV, the mean ε₂, smoothed by 0.1 eV, has peaks of 8.7 at 2.9 eV, 14 at 4.3 eV and 5.4 at 7.1 eV.", "Light of 589 nm lies above the direct gap, so the index there is the real part of a complex one, which we haven't tested and which can change fast with the wavelength. The mean index doesn't rise from 656 nm to 486, where it is 3.71 and 3.59, so it has no Abbe number.", "Sunlight (AM1.5G) offers 64.5 mA/cm² above the band gap of 0.56 eV, of which a film 500 nm thick on a mirror, with no reflection at its front, absorbs 33.6 by direct transitions. With only the radiative loss of a perfect absorber with that gap, a film's efficiency would be 8.5%. With so indirect a gap a real film also absorbs with a phonon's help, as silicon does, and could be far more efficient. That is as uncertain as the absorption near the edge.", "The shift exceeds the gap that it corrects, so the strength of the absorption near the edge is uncertain. Local fields would lower the index and the absorption most for light polarised perpendicular to its chains. If p, d or f levels of Te form a band edge, spin–orbit coupling mixes them, which can brighten a weak or forbidden transition, though not one that parity forbids, and can shrink the spread between polarisations.", "Spin–orbit coupling, which is left out, narrows the band gap by 0.27 eV, but hardly changes the least direct one. A solar cell's efficiency could be far from this one.", "The onsets share the error of HSE06's gap. In our tests on 27 semiconductors to which it gave under 1 eV, HSE06 missed the measured gap by 0.2 eV on average.", "The remaining notes are on the crystal's structure and ground state.", "The crystal's relaxation moved far from the starting structure.", "Another structure of this formula, one built by analogy with a form of SnS₂, in space group P6_3mc, lies 58 meV per atom below the crystal.", "In r²SCAN+rVV10, a gap as narrow as this crystal's is often half the real one, or less."]}, "run_times": {"this_property": ["HSE06 single point with band energies, 2 runs (6 atoms, 4×4×4 k-mesh): 20 s (bands at 1 k-point) and 24 s (bands at 4 k-points) on 16 vCPUs (Intel Xeon).", "r²SCAN+rVV10 single point with independent-particle optics (6 atoms, 5×5×5 k-mesh, 86 bands, k·p interpolation between the k-points): 68 s on 4 vCPUs (Intel Xeon).", "r²SCAN+rVV10 single point with independent-particle optics (6 atoms, 5×5×5 k-mesh, 1 k-point for the optics, 9 empty bands): 37 s on 4 vCPUs (Intel Xeon).", "Together these used 19 vCPU-minutes."]}}